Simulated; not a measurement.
{"formula": "SrCr6S8", "space_group": "R-3", "property": "electric field gradients and quadrupole couplings", "method": {"name": "r²SCAN", "program": "dft", "known_error": "In our tests on 74 crystals, none a known magnet or with a U, 83 quadrupole couplings lay typically 10% from the measured ones, but small ones can be far off, and in four salts with nearly degenerate d orbitals Fe's Mössbauer splittings were mostly 1.6 to 3 times too large."}, "notes": ["The gradients are for atoms at rest. Vzz is the tensor's principal value of largest size. A coupling is the size of eQVzz/h, for the isotope's tabulated quadrupole moment Q (Stone, IAEA, INDC(NDS)-0833, 2021). A site's number counts its element's sites in the structure's order.", "The remaining notes are on the crystal's structure and ground state.", "r²SCAN can give a metal moments that are too large, or that the real one lacks, and can choose the wrong order.", "r²SCAN's large moments on Cr made several metals' volumes over 5% too large in our tests.", "r²SCAN puts the magnetic metals Cr, Fe and Co too low in energy beside many of their compounds, so this crystal's energy above the hull may be too high."], "caution": "Some of these results are doubtful; see the notes after them.", "values": {"sites": {"Sr": {"Vzz_1e21_V_per_m2": -6.42, "asymmetry": 0.22, "isotope": "87Sr", "quadrupole_coupling_size_MHz": 47.4, "highest_NQR_line_MHz": 7.86}, "Cr": {"Vzz_1e21_V_per_m2": 1.8, "asymmetry": 0.97, "isotope": "53Cr", "quadrupole_coupling_size_MHz": 6.51, "highest_NQR_line_MHz": 3.73}, "S1": {"Vzz_1e21_V_per_m2": -1.17, "asymmetry": 0.51, "Vzz_axis": "at 35° to its shortest bond (to Cr)", "isotope": "33S", "quadrupole_coupling_size_MHz": 1.97, "highest_NQR_line_MHz": 1.03}, "S2": {"Vzz_1e21_V_per_m2": -3.67, "asymmetry": 0.91, "isotope": "33S", "quadrupole_coupling_size_MHz": 6.16, "highest_NQR_line_MHz": 3.48}}}, "structure": {"cell": {"a": 9.285, "c": 11.37}, "sites": [["Sr", "3a", 0, 0, 0], ["Cr", "18f", 0.018, 0.1924, 0.3947], ["S", "6c", 0, 0, 0.2558], ["S", "18f", 0.0212, 0.388, 0.2511]], "relaxed_in": "r²SCAN", "starting_structure": "a calculated one from the Alexandria database"}, "ground_state": {"method": "r²SCAN", "program": "dft", "energy_above_hull_meV_per_atom": 29, "magnetic_order": "antiferromagnetic"}, "notes_on_the_results": {"notes": ["By Löwdin's projections, S1's p orbital along the axis of Vzz holds 1.58 electrons, and the two across it 1.56 each on average; S2's p orbital along the axis of Vzz holds 1.63 electrons, and the two across it 1.56 each on average. These counts move charge from anions to cations, so they compare only between sites with like neighbours, and to about 0.03 electron. In our tests an imbalance of under 0.2 electron followed the gradient poorly.", "At Sr and Cr, a coarser mesh of k-points may change the gradient by up to a quarter, or by 0.04 × 10²¹ V/m² where it is small.", "The gradients are those of the magnetic state, whose order, uneven filling of the orbitals or slight distortion can give a site a gradient or an asymmetry that the structure's symmetry forbids. Where it makes a site's atoms differ, the largest is given. Vzz runs from −3.67 to +2.46 at S2 and from −1.73 to +1.80 at Cr. An NQR line leaves out the hyperfine field of that order, which would split it.", "Where the asymmetry is near 1, Vzz's sign and axis say little.", "The remaining notes are on the crystal's structure and ground state.", "In its magnetic order, a distortion strains the crystal by up to 0.8% and shifts atoms by up to 0.06 Å, which is averaged out in the structure that is given.", "The ground state's bands, in r²SCAN, touch or overlap only slightly, and that functional can close a real gap."]}, "run_times": {"this_property": ["r²SCAN single point with electric field gradients, 2 runs (30 atoms, spin-polarised): 87 s (5×5×5 k-mesh) and 2.4 min (6×6×6 k-mesh) on 16 vCPUs (AMD EPYC).", "r²SCAN single point (30 atoms, 210 k-points, spin-polarised): 2.8 min on 16 vCPUs (AMD EPYC).", "Together these used 1.8 vCPU-hours."]}}